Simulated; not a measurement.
{"formula": "FeSO3", "space_group": "Pnma", "property": "band gap", "method": {"name": "HSE06, without phonons or spin–orbit coupling", "program": "dft", "known_error": "In our tests on 44 magnetic insulators of 3d metals, HSE06 missed the measured gap, mostly an edge of absorption, by 0.7 eV on average, and was usually too wide."}, "notes": ["Excitations within a partly filled d shell can absorb light far below this gap.", "Coordinates of k are in the reciprocal axes of the conventional cell.", "The remaining notes are on the crystal's structure and ground state.", "r²SCAN+U can choose the wrong magnetic order, or give one to a crystal that really has none."], "caution": "The crystal's structure or ground state is in some doubt; see the notes after the results.", "values": {"band_gap_eV": 3.96, "gap_type": "indirect", "valence_top_at": "Γ", "conduction_bottom_at": "zone-boundary point k = (0, 0.5, 0.5)", "least_direct_gap_eV": 4.13, "least_direct_gap_at": "Γ", "sizes_of_the_largest_moments_within_atomic_spheres_μB": {"Fe": 3.49}}, "structure": {"cell": {"a": 6.104, "b": 7.612, "c": 4.868}, "sites": [["Fe", "4a", 0, 0, 0], ["S", "4c", 0.0568, 0.25, 0.4815], ["O", "4c", 0.0813, 0.25, 0.7983], ["O", "8d", 0.1897, 0.0883, 0.3837]], "relaxed_in": "r²SCAN+U (U = 2.5 eV on Fe)", "starting_structure": "a calculated one from the Open Quantum Materials Database"}, "ground_state": {"method": "r²SCAN+U", "program": "dft", "energy_above_hull_meV_per_atom": 105, "band_gap_eV": 3.2, "magnetic_order": "antiferromagnetic"}, "notes_on_the_results": {"notes": ["The remaining notes are on the crystal's structure and ground state.", "Another structure of this formula, a measured one (COD 2106264) in space group R-3, lies 20 meV per atom below the crystal."]}, "run_times": {"this_property": ["HSE06 single point with band energies (20 atoms, 24 k-points, bands at 4 k-points, spin-polarised): 53 s on 16 vCPUs (AMD EPYC)."]}}